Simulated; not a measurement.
{"material": "amorphous Ge₂₇Se₇₃", "family": "selector and phase-change alloys", "design": {"base": "Se", "second": "Ge", "second_percent": 27, "third": null, "third_percent": 0, "fourth": null, "fourth_percent": 0}, "nominal_atomic_percent": {"Ge": 27.0, "Se": 73.0}, "method": "A learned potential (a NEP) cooled 6 melts of about 100 atoms (starting temperature 1200 K) at 0.7 K/ps, under 0.3 GPa, and another, PET-MAD, annealed them. r²SCAN+rVV10 then relaxed each glass's atoms and volume at 0 K. The melts were cooled under a load, which was chosen to bring six trial glasses near their measured densities. So fast a quench leaves more disorder than a real glass has, and the composition may really crystallise or unmix. VASP then calculated the cells in r²SCAN+rVV10 at one k-point, without spin. A cell counts as relaxed if no force is over 0.15 eV/Å. A learned potential proposes how the ions follow a strain or a field, and directions in which it slides are pinned. That can leave one cell's modulus a fifth too high. The moduli are Voigt's averages, an upper bound. Neighbours are counted within 0.4 Å of the sum of their covalent radii but not across four-membered rings, and their means are over the atoms. The mean bond length averages each kind of bond's median. The formation energy is from the elements' crystals and molecules, whose runs had their own cutoff and k-meshes, with no correction. The electrons' responses are plain r²SCAN's. The spectrum is of independent electrons on a finer mesh, with the empty bands raised by HSE06's shift. Tauc's line is fitted where α is 100,000 to 400,000 per cm. The index is at 1550 nm, from that spectrum alone. The index leaves out the defects' absorption, below the Tauc gap or under 0.25 eV in r²SCAN. A nearly gapless cell's index can be a fifth from the others'.", "check_against_measurements": {"summary": "Against measurements on chalcogenide films and glasses, this method's mean error, and its root-mean-square error in a change, were: density 3% low and 4% (32 cases, and 1 with no value); Young's modulus 14% low and 20% (32 cases); index 7% high and 11% (18 cases); dielectric constant κ 4% high and 24% (8 cases, and 2 with no value); Tauc gap 22% low and 29% (27 cases). Over amorphous materials of all sorts, they were 1% high and 2% for 50 bond lengths, and 1% high and 13% for 53 coordination numbers. Between like materials the Tauc gap did no better than predicting no change. There were too few cases to judge dielectric constant κ. No formation energy or thermal conductivity was compared.", "properties": {"density": {"bar": "met", "least_change_taken_as_resolved": "10%"}, "Young's modulus": {"bar": "missed, with an error in a change of 20%, against a bar of 13% and 44% for predicting no change", "least_change_taken_as_resolved": "22%"}, "refractive index": {"bar": "missed, with an error in a change of 11%, against a bar of 3.5% and 22% for predicting no change", "least_change_taken_as_resolved": "13%"}, "mean bond length": {"bar": "missed, with an error in a change of 2.7% among films, against a bar of 2% and 22% for predicting no change", "least_change_taken_as_resolved": "4%"}, "mean coordination number": {"bar": "missed, with an error in a change of 13% (15% among films), against a bar of 10% and 69% for predicting no change", "least_change_taken_as_resolved": "17%"}}, "failed": {"Tauc gap, between like materials": "an error in a change of 29%, against a bar of 9% and 24% for predicting no change"}}, "remarks": ["Tauc's line is fitted to the cells' mean r²SCAN spectrum of independent electrons, raised by that much, where α is 100,000 to 400,000 cm⁻¹."], "density_g_per_cm3": {"mean": 4.096, "standard_error": 0.045, "cells": 6}, "youngs_modulus_gpa": {"mean": 14.193, "standard_error": 1.062, "cells": 6}, "refractive_index": {"mean": 2.395, "standard_error": 0.037, "cells": 4}, "static_dielectric_constant": {"mean": 7.708, "standard_error": 0.573, "cells": 4}, "tauc_gap_ev": {"mean": 1.929, "standard_error": 0.076, "cells": 4}, "mean_coordination": {"mean": 2.54, "standard_error": 0.005, "cells": 6}, "mean_bond_length_angstrom": {"mean": 2.375, "standard_error": 0.001, "cells": 6}, "formation_energy_ev_per_atom": {"mean": -0.164, "standard_error": 0.003, "cells": 6}, "reuss_lower_bound_on_youngs_modulus_gpa": 12.251, "neighbours": {"Ge": {"Se": {"number": 4.0, "median_distance_angstrom": 2.379}}, "Se": {"Ge": {"number": 1.479, "median_distance_angstrom": 2.379}, "Se": {"number": 0.521, "median_distance_angstrom": 2.353}}}, "spectrum": {"note": "Near and below the gap it includes the defect states that so fast a quench leaves.", "photon_energy_ev": [0.9, 1.4, 1.9, 2.4, 2.9, 3.4, 3.9, 4.4, 4.9], "epsilon_2": [0.0, 0.032, 0.138, 0.898, 3.124, 5.182, 5.669, 4.796, 5.374]}, "notes_on_the_results": {"remarks": ["HSE06's highest filled and lowest empty levels at Γ, which may be a defect's, lie 2.19, 2.15, 2.28, 1.19 eV apart in the cells. It puts the six levels on each side of the gap 0.63 eV further apart, on average, than r²SCAN does.", "The cells' own indices are 2.384, 2.380, 2.320, 2.495, and those cells' mean density is 4.074 g/cm³."]}, "run_times": ["melt and quench on a learned NEP in LAMMPS, and an anneal on PET-MAD-S 1.6, 6 runs (100 atoms): 756 to 810 s each on 4 vCPUs (AMD EPYC, Intel Xeon).", "r²SCAN+rVV10 relaxation in VASP, 6 runs (100 atoms): 324 to 1,187 s each on 16 vCPUs (AMD EPYC, Intel Xeon).", "r²SCAN response to a field in VASP, 4 runs (100 atoms): 1,143 to 2,182 s each on 16 vCPUs (AMD EPYC, Intel Xeon).", "r²SCAN+rVV10 force constants in VASP, 4 runs (100 atoms): 451 to 739 s each on 16 vCPUs (AMD EPYC, Intel Xeon).", "r²SCAN+rVV10 elastic constants in VASP, 6 runs (100 atoms): 774 to 1,617 s each on 16 vCPUs (AMD EPYC, Intel Xeon).", "HSE06 levels in VASP, 4 runs (100 atoms): 149 to 304 s each on 16 vCPUs (AMD EPYC, Intel Xeon).", "r²SCAN optical spectrum in VASP, 4 runs (100 atoms): 479 to 614 s each on 16 vCPUs (AMD EPYC, Intel Xeon)."]}